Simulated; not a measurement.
{"formula": "LaMn3Sc4O12", "space_group": "Im-3", "property": "magnetocrystalline anisotropy and orbital moments", "method": {"name": "r²SCAN with spin–orbit coupling, by second variation with a local stand-in for r²SCAN's exchange–correlation kernel in the spins' response", "program": "dft", "known_error": "Our tests hardly cover such a crystal, and so don't give its error."}, "notes": ["In the calculated order, spins are opposed in all of the Mn–Mn pairs at 3.86 Å and in none at 5.45 Å. The real crystal's pattern can be another.", "Spin–orbit coupling is added to the collinear state by second variation. In r²SCAN the spin moments within atomic spheres are Mn ±3.27 μB. This calculation leaves out the U, so its moments and gap differ from the ground state's. Without spin–orbit coupling, and on a rough k-mesh, the gap is about 2.8 eV.", "The crystal and its order are cubic, so to second order in the coupling no direction is favoured. The fourth-order constant that is left isn't calculated.", "Orbital moments are means over a site's atoms, within atomic spheres, in second variation, and positive where parallel to the atom's spin.", "The finest k-mesh has 27 points, with 245 empty bands and a smearing of 0.05 eV.", "The remaining notes are on the crystal's structure and ground state.", "In our tests on oxides, the gap in r²SCAN with a U missed measured ones by 0.5 eV on average, and was about as often too wide as too narrow.", "r²SCAN+U can choose the wrong magnetic order, or give one to a crystal that really has none."], "caution": "Some of these results are doubtful; see the notes after them.", "structure": {"cell": {"a": 7.711}, "sites": [["La", "2a", 0, 0, 0], ["Mn", "6b", 0, 0.5, 0.5], ["Sc", "8c", 0.25, 0.25, 0.25], ["O", "24g", 0, 0.1655, 0.3131]], "relaxed_in": "r²SCAN+U (U = 1.7 eV on Mn)", "starting_structure": "a calculated one from the Alexandria database"}, "values": {"anisotropy_constant_MJ_per_m3": null, "orbital_moments_μB": {"spins along a": {"Mn": -0.01}}}, "ground_state": {"method": "r²SCAN+U", "program": "dft", "energy_above_hull_meV_per_atom": 52, "magnetic_order": "antiferromagnetic"}, "notes_on_the_results": {"notes": ["These values may be far off, even in sign, since it is an insulator whose Mn has 4 of one spin's d orbitals, and none of the other's, over 80% full."]}, "run_times": {"this_property": ["r²SCAN single point with force-theorem magnetic anisotropy (40 atoms, 3×3×3 k-mesh, spin-polarised): 38 s on 16 vCPUs (AMD EPYC)."]}}